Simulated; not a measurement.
{"material": "amorphous Al₄₉B₃₉Si₁₂ oxynitride with 35% N", "family": "silicate glasses and oxynitrides", "design": {"base": "Al", "second": "B", "second_percent": 39, "third": "Si", "third_percent": 12, "fourth": null, "fourth_percent": 0, "nitrogen": 35}, "nominal_atomic_percent": {"Al": 21.05, "B": 16.76, "N": 19.96, "O": 37.07, "Si": 5.16}, "method": "The learned potential PET-MAD-S 1.6 cooled 6 melts of about 99 atoms (starting temperature 3500 to 3800 K) at 97 to 100 K/ps, with its pressure corrected to DFT's, to 45% of their starting temperature, and then to 300 K in a few ps. r²SCAN+rVV10 then relaxed each glass's atoms and volume at 0 K. Springs kept the hot anions from pairing. So fast a quench leaves more disorder than a real glass has, and the composition may really crystallise or unmix. VASP then calculated the cells in r²SCAN+rVV10 at one k-point, without spin. A cell counts as relaxed if no force is over 0.15 eV/Å. A learned potential proposes how the ions follow a strain or a field, and directions in which it slides are pinned. That can leave one cell's modulus a fifth too high. The moduli are Voigt's averages, an upper bound. Neighbours are counted within 1.32 times the cation's usual distance to its three nearest anions, and their means are over the cations. The mean bond length averages each kind of bond's median. The formation energy is from the elements' crystals and molecules, whose runs had their own cutoff and k-meshes, with no correction. The electrons' responses are plain r²SCAN's. The spectrum is of independent electrons on a finer mesh, with the empty bands raised by HSE06's shift. Tauc's line is fitted where α is 30,000 to 200,000 per cm, and no gap is given where it ends well below the cells' lowest transitions. The index is at 633 nm, from ε∞ in a finite field, with that spectrum's dispersion.", "check_against_measurements": {"summary": "Against measurements on dense films and bulk glasses of oxides and oxynitrides, this method's mean error, and its root-mean-square error in a change, were: density 1% low and 5% (45 cases); Young's modulus 18% low and 21% (29 cases); index 1% high and 3% (34 cases); dielectric constant κ 3% low and 37% (76 cases); Tauc gap 13% low and 23% (31 cases, and 1 with no value). Over amorphous materials of all sorts, they were 1% high and 2% for 50 bond lengths, and 1% high and 13% for 53 coordination numbers. No formation energy or thermal conductivity was compared.", "properties": {"density": {"bar": "met", "least_change_taken_as_resolved": "12%"}, "Young's modulus": {"bar": "missed, with an error in a change of 21% (23% among films), against a bar of 11% and 64% for predicting no change", "least_change_taken_as_resolved": "26%"}, "refractive index": {"bar": "missed, with an error in a change of 4.1% among films, against a bar of 3.5% and 19% for predicting no change", "least_change_taken_as_resolved": "7%"}, "dielectric constant κ": {"bar": "missed, with an error in a change of 37% (45% among films), against a bar of 15% and 90% for predicting no change", "least_change_taken_as_resolved": "57%"}, "Tauc gap": {"bar": "missed, with an error in a change of 23%, against a bar of 9% and 39% for predicting no change", "least_change_taken_as_resolved": "26%"}, "mean bond length": {"bar": "missed, with an error in a change of 2.7% among films, against a bar of 2% and 22% for predicting no change", "least_change_taken_as_resolved": "4%"}, "mean coordination number": {"bar": "missed, with an error in a change of 13% (15% among films), against a bar of 10% and 69% for predicting no change", "least_change_taken_as_resolved": "17%"}}}, "density_g_per_cm3": {"mean": 2.763, "standard_error": 0.019, "cells": 6}, "youngs_modulus_gpa": {"mean": 149.351, "standard_error": 4.766, "cells": 6}, "refractive_index": {"mean": 1.758, "standard_error": 0.006, "cells": 4}, "static_dielectric_constant": {"mean": 7.682, "standard_error": 0.187, "cells": 4}, "tauc_gap_ev": {"mean": 5.179, "standard_error": 0.164, "cells": 4}, "mean_coordination": {"mean": 3.824, "standard_error": 0.033, "cells": 6}, "mean_bond_length_angstrom": {"mean": 1.691, "standard_error": 0.005, "cells": 6}, "formation_energy_ev_per_atom": {"mean": -2.241, "standard_error": 0.009, "cells": 6}, "reuss_lower_bound_on_youngs_modulus_gpa": 137.368, "neighbours": {"Al": {"N": {"number": 1.44, "median_distance_angstrom": 1.887}, "O": {"number": 2.968, "median_distance_angstrom": 1.82}}, "B": {"N": {"number": 1.56, "median_distance_angstrom": 1.447}, "O": {"number": 1.47, "median_distance_angstrom": 1.398}}, "N": {"Al": {"number": 1.513, "median_distance_angstrom": 1.887}, "B": {"number": 1.311, "median_distance_angstrom": 1.447}, "Si": {"number": 0.496, "median_distance_angstrom": 1.717}}, "O": {"Al": {"number": 1.679, "median_distance_angstrom": 1.82}, "B": {"number": 0.665, "median_distance_angstrom": 1.398}, "Si": {"number": 0.299, "median_distance_angstrom": 1.639}}, "Si": {"N": {"number": 1.903, "median_distance_angstrom": 1.717}, "O": {"number": 2.129, "median_distance_angstrom": 1.639}}}, "spectrum": {"note": "Near and below the gap it includes the defect states that so fast a quench leaves.", "photon_energy_ev": [4.2, 4.7, 5.2, 5.7, 6.2, 6.7, 7.2, 7.7, 8.2], "epsilon_2": [0.004, 0.014, 0.034, 0.119, 0.389, 0.741, 1.297, 1.603, 1.837]}, "notes_on_the_results": {"remarks": ["HSE06's highest filled and lowest empty levels at Γ, which may be a defect's, lie 4.23, 4.83, 5.15, 4.45 eV apart in the cells. It puts the six levels on each side of the gap 0.94 eV further apart, on average, than r²SCAN does.", "Tauc's line is fitted to the cells' mean r²SCAN spectrum of independent electrons, raised by that much, where α is 30,000 to 200,000 cm⁻¹. α first reaches 10,000 cm⁻¹ at 5.50 eV and 100,000 cm⁻¹ at 6.60 eV.", "The cells' own indices are 1.766, 1.753, 1.772, 1.743, and those cells' mean density is 2.758 g/cm³."]}, "run_times": ["melt and quench on the learned potential PET-MAD-S 1.6 (with VASP's single points, to correct its pressure), 6 runs (98 to 100 atoms): 5,649 to 6,033 s each on 4 vCPUs (AMD EPYC).", "r²SCAN+rVV10 relaxation in VASP, 6 runs (98 to 100 atoms): 237 to 486 s each on 16 vCPUs (AMD EPYC, Intel Xeon).", "r²SCAN response to a field in VASP, 4 runs (98 to 100 atoms): 485 to 1,083 s each on 16 vCPUs (AMD EPYC, Intel Xeon).", "r²SCAN+rVV10 force constants in VASP, 4 runs (98 to 100 atoms): 467 to 598 s each on 16 vCPUs (AMD EPYC).", "r²SCAN+rVV10 elastic constants in VASP, 6 runs (98 to 100 atoms): 539 to 1,055 s each on 16 vCPUs (AMD EPYC, Intel Xeon).", "HSE06 levels in VASP, 4 runs (98 to 100 atoms): 101 to 133 s each on 16 vCPUs (AMD EPYC, Intel Xeon).", "r²SCAN optical spectrum in VASP, 4 runs (98 to 100 atoms): 388 to 506 s each on 16 vCPUs (AMD EPYC, Intel Xeon)."]}